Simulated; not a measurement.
{"material": "amorphous SiO₂/largely crystalline HfO₂ with an oxide layer of U, at 10.9×10¹⁴ cations/cm²", "family": "thinner and thicker dipole layers between amorphous silica and largely crystalline hafnia", "design": {"dopant": "U", "codopant": null, "share": 50, "cations": 12}, "added_cations_1e14_per_cm2": {"U": 10.88}, "method": "Learned potentials made this structure. NEP89 quenched the two films, and PET-MAD relaxed them, and then, with every mass set to 25 u, melted the middle of the stack at 5000 K, held it at 3200 K for 4.5 ps, cooled it to 1400 K in 9 ps and then to 100 K, and relaxed it. r²SCAN at 500 eV (PAW, Γ point, dipole correction) then relaxed it for up to 12 steps, towards 0.12 eV/Å. Atoms tagged 0 stayed where the potentials put them, and those tagged 2 moved as one body. The undoped stacks' and crystalline oxides' values were calculated beforehand in the DFT code, with the same PAW files. A threshold shift is the vacuum step of a blank, which is the same stack with a layer of HfO₂, less this stack's. The blank's layer has as many cations as this one. What HSE06 adds to the blank is taken from a blank with eight. No cell was tested for whether bonds still join the silica to the hafnia.", "check_against_measurements": "At this dose the method failed its check. With La, Al and Y, mean shifts from the blank were 0.37 V off, where predicting no shift gives 0.29, though the three came out in the measured order. From the stack with no layer, which wasn't the check's zero, they were 0.20 V off. The measured values were interpolated or scaled from other doses, and the other elements and quantities are unchecked at this one. No measured shift was compared for U.", "limits": "There is no silicon channel, gate metal or fixed charge, and the layer was put at the interface by hand. The potentials have no explicit long-range electrostatics. PET-MAD's energies favour large dipoles more than r²SCAN's do, so it probably exaggerates differences between layers. The slab's free faces can set its gap. The melt's height is fixed by an assumed volume for each oxide, which the added thickness mostly repeats.", "note": "This is one small glass. Its step scatters from glass to glass by 0.6 to 1.2 V, depending on the layer, so only the mean of many is a prediction. A state's shares are as the DFT code divides it among the atoms, and another division would give other shares.", "zero_of_the_shifts": "The blank only adds HfO₂ to HfO₂, which should shift nothing, yet its vacuum step lies 0.41 ± 0.05 V from that of the stack with no layer, for an unknown cause. So the zero of these shifts is unsure by about that much, and those from the blank were mostly more negative than the measured ones. This layer's mean shift is negative from the blank and positive from the stack with no layer, so the calculation doesn't show which way it moves a threshold.", "threshold_shift_of_all_cells_V": {"mean": -0.301, "standard_error": 0.068, "cells": 117, "mean_from_the_stack_with_no_layer": 0.096}, "r2SCAN": {"vacuum_step_hafnia_less_silica_eV": -1.821, "slab_gap_eV": 1.742, "highest_filled_state_shares": {"O": 0.82, "Si": 0.0, "Hf": 0.02, "U": 0.16}, "lowest_empty_state_shares": {"O": 0.09, "Si": 0.0, "Hf": 0.0, "U": 0.91}, "threshold_shift_V": -0.095, "largest_force_left_eV_per_angstrom": 0.453, "dopants": {"U": {"effective_coordination_number": 4.85, "oxygen_bond_angstrom": 2.029, "share_of_its_oxygens_on_Si": 0.19, "share_of_its_oxygens_on_Hf": 0.44}}, "Si_O_Si_bridges": 43, "oxygens_on_one_Si": 10, "O_O_bonds": 0}, "structure_from_the_learned_potentials": {"cell_angstrom": [10.5, 10.5, 33.0], "elements": "O Si Si Si O O O Si O O O Si Si O Si O Si Si Si O Si O O Si O O O Si Si O O O O O Si O O Si O O Si O O O O Si O O Si O O O O Si O Si O O O Si Si O O Si O O O O O O O O O O O O O O O Hf O O O Hf O O O Hf O O Hf O Hf O O O O Hf O O O Hf O O Hf O O Hf Hf Hf O O O Hf O Hf O O O O O Hf Hf Hf Hf O O O Hf Hf O O Hf O O O Hf Hf Hf O Hf O O O U O O O O O U O O O O U O U O O O O O O O O U U O U O O O O U O O U O O U O O O O U O O O U O O", "tags": "001111000001101110010001101001100011101001111100110101001111100011011110122121111112121212212111211222211221211221212212121221111222122211212221111111111111111111111111111111111111111111111111", "positions_angstrom": [[3.377, 3.662, 6.094], [4.443, 4.417, 7.078], [7.277, 6.715, 9.17], [4.528, 1.03, 12.468], [5.71, 6.133, 12.78], [4.666, 8.371, 13.481], [4.053, 10.207, 8.543], [3.452, 9.07, 7.54], [10.32, 10.194, 5.908], [0.429, 7.787, 7.191], [9.6, 4.135, 7.406], [3.731, 8.891, 12.284], [4.969, 10.193, 9.932], [0.727, 4.237, 5.45], [3.74, 2.541, 14.84], [4.765, 1.052, 10.836], [1.768, 6.81, 11.236], [1.226, 7.245, 8.54], [0.24, 4.218, 8.524], [4.628, 1.443, 15.708], [5.361, 7.169, 7.022], [0.87, 9.965, 8.363], [9.397, 2.346, 5.417], [7.995, 9.377, 10.136], [0.809, 1.285, 10.152], [4.699, 8.564, 6.636], [6.988, 9.638, 21.897], [9.644, 3.925, 5.819], [10.428, 0.563, 9.038], [2.477, 7.932, 12.142], [9.11, 10.437, 9.692], [4.219, 6.012, 6.955], [7.773, 5.666, 8.05], [6.551, 6.678, 6.03], [1.036, 2.734, 10.845], [4.882, 4.397, 10.978], [10.455, 3.7, 10.025], [0.819, 9.331, 6.863], [3.982, 2.355, 13.231], [2.749, 7.837, 8.378], [1.814, 3.294, 6.297], [8.279, 7.963, 9.37], [5.875, 0.554, 13.234], [3.353, 10.411, 12.686], [3.184, 5.332, 17.143], [5.786, 7.302, 13.858], [6.019, 4.172, 6.686], [0.948, 5.666, 8.636], [8.534, 8.755, 13.241], [6.561, 9.996, 9.668], [9.992, 1.498, 7.784], [5.368, 6.699, 15.344], [1.41, 1.772, 5.887], [3.552, 4.401, 10.1], [2.364, 9.515, 6.412], [7.235, 5.285, 6.54], [6.496, 0.86, 17.656], [2.533, 3.246, 10.535], [0.888, 7.61, 10.101], [0.01, 6.336, 13.653], [6.156, 5.103, 11.627], [4.112, 3.984, 8.603], [5.928, 7.349, 8.55], [10.37, 1.303, 6.203], [7.014, 5.959, 10.55], [8.9, 2.268, 12.878], [1.483, 3.366, 7.895], [8.111, 9.05, 11.704], [4.514, 8.936, 10.857], [9.306, 5.253, 13.557], [2.842, 5.836, 10.464], [8.346, 4.826, 5.424], [5.097, 4.102, 23.632], [3.385, 5.409, 25.766], [10.384, 0.158, 25.762], [5.193, 1.064, 20.178], [6.884, 7.936, 25.575], [1.675, 6.292, 19.446], [2.149, 7.835, 17.387], [3.364, 8.24, 23.476], [5.124, 6.817, 23.872], [1.64, 1.54, 23.942], [8.967, 4.544, 16.331], [10.385, 3.935, 27.151], [10.374, 9.646, 21.913], [8.633, 2.641, 27.522], [6.934, 1.628, 22.065], [1.634, 1.272, 26.045], [8.645, 9.35, 23.736], [5.134, 7.894, 27.531], [3.385, 3.934, 27.148], [1.614, 9.351, 23.749], [5.136, 1.271, 26.045], [3.321, 9.675, 21.98], [5.625, 3.567, 17.628], [8.541, 0.664, 20.166], [3.383, 2.682, 25.562], [0.009, 7.483, 19.747], [8.641, 4.101, 23.632], [1.638, 5.081, 27.582], [3.384, 0.156, 25.759], [8.634, 6.527, 26.062], [1.634, 2.641, 27.516], [5.072, 1.572, 23.858], [8.654, 5.571, 22.032], [8.635, 10.338, 27.579], [10.385, 5.411, 25.77], [6.93, 8.244, 23.43], [10.384, 9.191, 27.158], [10.366, 3.028, 23.45], [6.801, 6.974, 21.816], [5.134, 2.64, 27.517], [10.377, 2.686, 25.564], [6.643, 7.236, 19.51], [5.135, 5.08, 27.581], [1.571, 0.336, 22.301], [10.376, 7.938, 25.576], [8.632, 7.895, 27.537], [3.849, 10.151, 18.206], [6.883, 2.684, 25.563], [7.328, 8.897, 18.867], [8.634, 1.274, 26.048], [6.906, 3.003, 23.477], [5.137, 6.523, 26.059], [6.886, 3.933, 27.15], [1.616, 6.794, 23.919], [5.164, 9.352, 23.61], [0.808, 6.198, 15.07], [8.699, 0.381, 22.244], [3.385, 9.189, 27.154], [6.886, 5.409, 25.767], [1.636, 10.336, 27.576], [10.382, 8.256, 23.451], [5.133, 10.336, 27.577], [1.632, 7.895, 27.529], [8.636, 5.082, 27.583], [1.64, 5.548, 22.272], [3.355, 2.914, 23.439], [6.885, 9.189, 27.157], [1.636, 4.094, 23.724], [1.635, 6.524, 26.059], [6.885, 0.156, 25.762], [3.382, 7.934, 25.574], [8.657, 6.798, 23.728], [6.654, 0.152, 15.194], [4.846, 7.275, 18.126], [10.019, 9.125, 18.86], [9.162, 2.164, 17.66], [0.651, 10.315, 12.852], [6.908, 4.441, 21.919], [1.378, 5.961, 17.191], [9.828, 7.81, 13.422], [8.649, 6.593, 20.152], [0.724, 1.064, 18.751], [0.647, 0.335, 16.043], [5.392, 5.166, 16.594], [5.025, 8.442, 20.348], [5.159, 0.27, 21.923], [10.103, 2.523, 15.052], [0.897, 5.994, 12.318], [8.665, 1.586, 23.933], [3.291, 4.348, 21.852], [3.277, 6.898, 21.951], [0.109, 7.014, 21.82], [2.179, 2.342, 15.25], [0.878, 2.6, 12.426], [0.174, 1.161, 13.884], [8.787, 4.282, 18.092], [8.598, 3.906, 19.836], [5.073, 5.557, 22.024], [5.194, 5.634, 20.136], [3.222, 1.613, 21.927], [1.88, 8.816, 19.996], [6.926, 4.613, 15.021], [8.153, 3.601, 13.971], [8.663, 10.175, 14.015], [10.089, 6.456, 17.917], [0.916, 1.932, 17.129], [7.021, 5.823, 17.958], [10.417, 4.504, 21.894], [4.689, 1.43, 17.979], [7.234, 8.022, 13.936], [7.379, 1.868, 15.155], [8.465, 10.009, 16.593], [4.299, 4.015, 15.23], [8.586, 0.019, 18.387], [5.752, 9.272, 15.847], [0.652, 3.956, 17.752], [7.015, 3.925, 12.247], [3.404, 8.133, 19.098], [3.049, 2.336, 18.04], [10.437, 1.649, 22.006]]}, "structure_after_r2SCAN": {"cell_angstrom": [10.5, 10.5, 33.0], "elements": "O Si Si Si O O O Si O O O Si Si O Si O Si Si Si O Si O O Si O O O Si Si O O O O O Si O O Si O O Si O O O O Si O O Si O O O O Si O Si O O O Si Si O O Si O O O O O O O O O O O O O O O Hf O O O Hf O O O Hf O O Hf O Hf O O O O Hf O O O Hf O O Hf O O Hf Hf Hf O O O Hf O Hf O O O O O Hf Hf Hf Hf O O O Hf Hf O O Hf O O O Hf Hf Hf O Hf O O O U O O O O O U O O O O U O U O O O O O O O O U U O U O O O O U O O U O O U O O O O U O O O U O O", "tags": "001111000001101110010001101001100011101001111100110101001111100011011110122121111112121212212111211222211221211221212212121221111222122211212221111111111111111111111111111111111111111111111111", "positions_angstrom": [[3.377, 3.662, 6.094], [4.443, 4.417, 7.078], [7.288, 6.729, 9.154], [4.423, 1.061, 12.423], [5.571, 6.275, 12.698], [4.589, 8.474, 13.527], [4.053, 10.207, 8.543], [3.452, 9.07, 7.54], [10.32, 10.194, 5.908], [0.429, 7.787, 7.191], [9.6, 4.135, 7.406], [3.685, 8.936, 12.278], [4.957, 10.222, 9.919], [0.727, 4.237, 5.45], [3.774, 2.678, 14.801], [4.71, 1.089, 10.809], [1.807, 6.808, 11.199], [1.226, 7.245, 8.54], [0.24, 4.218, 8.524], [4.523, 1.491, 15.682], [5.361, 7.169, 7.022], [0.87, 9.965, 8.363], [9.397, 2.346, 5.417], [7.973, 9.392, 10.068], [0.872, 1.307, 10.085], [4.699, 8.564, 6.636], [7.113, 9.124, 21.694], [9.644, 3.925, 5.819], [10.428, 0.563, 9.038], [2.474, 7.928, 12.138], [9.118, 10.466, 9.743], [4.219, 6.012, 6.955], [7.773, 5.666, 8.05], [6.551, 6.678, 6.03], [1.064, 2.737, 10.804], [4.952, 4.382, 10.967], [10.466, 3.705, 10.032], [0.819, 9.331, 6.863], [3.9, 2.383, 13.206], [2.749, 7.837, 8.378], [1.814, 3.294, 6.297], [8.284, 7.997, 9.286], [5.748, 0.542, 13.205], [3.227, 10.455, 12.63], [3.25, 5.3, 17.074], [5.705, 7.377, 13.847], [6.019, 4.172, 6.686], [0.948, 5.666, 8.636], [8.464, 8.715, 13.136], [6.546, 10.04, 9.632], [9.992, 1.498, 7.784], [5.37, 6.735, 15.312], [1.41, 1.772, 5.887], [3.599, 4.406, 10.102], [2.364, 9.515, 6.412], [7.235, 5.285, 6.54], [6.45, 0.882, 17.534], [2.561, 3.279, 10.58], [0.896, 7.609, 10.102], [0.028, 6.359, 13.554], [6.146, 5.2, 11.644], [4.112, 3.984, 8.603], [5.928, 7.349, 8.55], [10.37, 1.303, 6.203], [7.06, 5.993, 10.566], [8.767, 2.268, 12.796], [1.483, 3.366, 7.895], [7.99, 8.981, 11.625], [4.52, 8.982, 10.884], [9.354, 5.235, 13.485], [2.906, 5.856, 10.447], [8.346, 4.826, 5.424], [5.14, 3.706, 23.452], [3.433, 5.008, 25.617], [10.431, -0.243, 25.614], [5.196, 0.83, 20.069], [6.931, 7.536, 25.427], [1.859, 6.563, 19.225], [2.185, 7.826, 17.071], [3.43, 7.786, 23.356], [5.168, 6.427, 23.741], [1.709, 1.094, 23.768], [9.312, 4.774, 16.158], [10.432, 3.534, 27.003], [10.358, 9.046, 21.572], [8.68, 2.24, 27.374], [6.978, 1.118, 21.947], [1.682, 0.871, 25.897], [8.74, 8.95, 23.595], [5.181, 7.493, 27.382], [3.433, 3.533, 27.0], [1.596, 8.908, 23.54], [5.184, 0.87, 25.897], [3.382, 9.186, 21.906], [5.492, 3.538, 17.67], [8.628, 0.47, 20.065], [3.43, 2.282, 25.413], [0.057, 7.596, 19.826], [8.672, 3.689, 23.395], [1.686, 4.681, 27.434], [3.432, -0.245, 25.611], [8.682, 6.126, 25.914], [1.681, 2.24, 27.368], [5.108, 1.171, 23.685], [8.718, 5.103, 21.726], [8.682, 9.937, 27.431], [10.433, 5.01, 25.621], [7.021, 7.795, 23.294], [10.431, 8.79, 27.009], [10.41, 2.572, 23.301], [6.769, 6.523, 21.712], [5.182, 2.239, 27.369], [10.424, 2.286, 25.416], [6.712, 7.276, 19.538], [5.182, 4.68, 27.432], [1.632, -0.16, 22.08], [10.423, 7.537, 25.428], [8.679, 7.494, 27.389], [3.842, 10.084, 17.998], [6.931, 2.284, 25.414], [7.31, 8.883, 18.651], [8.681, 0.873, 25.899], [6.952, 2.569, 23.306], [5.184, 6.122, 25.91], [6.933, 3.532, 27.002], [1.673, 6.37, 23.809], [5.264, 8.946, 23.424], [0.824, 6.286, 14.962], [8.732, -0.07, 22.096], [3.432, 8.789, 27.006], [6.934, 5.009, 25.619], [1.683, 9.936, 27.428], [10.411, 7.76, 23.291], [5.181, 9.935, 27.429], [1.679, 7.494, 27.381], [8.684, 4.682, 27.435], [1.709, 5.076, 22.211], [3.39, 2.428, 23.273], [6.932, 8.788, 27.008], [1.696, 3.641, 23.63], [1.682, 6.123, 25.911], [6.933, -0.245, 25.614], [3.43, 7.533, 25.426], [8.71, 6.379, 23.535], [6.57, 0.178, 15.137], [4.822, 7.288, 18.062], [9.98, 9.011, 18.632], [9.105, 2.433, 17.54], [0.369, 10.24, 12.377], [6.925, 3.961, 21.688], [1.407, 6.014, 17.056], [9.762, 7.78, 13.322], [8.67, 6.786, 20.229], [0.468, 0.856, 18.171], [0.97, 0.446, 15.537], [5.39, 5.204, 16.612], [5.092, 8.5, 20.266], [5.214, -0.208, 21.718], [10.039, 2.412, 14.925], [0.932, 5.967, 12.262], [8.706, 1.185, 23.773], [3.33, 3.861, 21.674], [3.329, 6.44, 21.85], [0.262, 6.502, 21.68], [2.227, 2.817, 15.33], [0.852, 2.509, 12.38], [-0.025, 0.985, 13.584], [8.898, 4.469, 17.915], [8.749, 4.178, 19.766], [5.11, 5.105, 21.844], [5.174, 5.584, 20.006], [3.248, 1.115, 21.749], [1.916, 9.082, 19.831], [7.024, 4.594, 15.34], [8.242, 3.637, 14.048], [8.645, 10.161, 13.86], [10.13, 6.387, 18.062], [0.91, 2.017, 16.789], [7.033, 5.841, 17.958], [10.504, 4.022, 21.774], [4.664, 1.44, 17.962], [7.18, 8.055, 13.913], [7.279, 1.908, 15.029], [8.507, 10.154, 16.411], [4.488, 4.096, 15.098], [8.632, -0.017, 18.25], [5.694, 9.31, 15.836], [0.788, 4.028, 17.64], [6.99, 4.125, 12.487], [3.382, 8.211, 18.911], [2.936, 2.155, 18.063], [10.488, 1.119, 21.897]]}, "run_times": ["melt and quench of 2 cells with the learned potential PET-MAD, 64 runs (192 atoms): 3,184 to 7,906 s each on 4 vCPUs (AMD EPYC, Intel Xeon).", "r²SCAN relaxation, 128 runs (192 atoms): 1,016 to 10,690 s each on 16 vCPUs (AMD EPYC, Intel Xeon).", "HSE06 single point, 4 runs (192 atoms): 844 to 1,442 s each on 16 vCPUs (AMD EPYC)."]}